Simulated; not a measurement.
{"title": "Selective deposition: a molecule's loss from a full layer of BuPO₃H₂ [butylphosphonic acid] on a disordered RuO₂ layer on Ru(0001), with 3.8 OH per nm² (a model of ruthenium's native oxide), by heat", "notation": "A star marks what is bound to the surface. Where an atom or a bond is called the face's, it may be the layer's.", "scope": "Only a few sorts of loss were searched, and “the by-product” is whatever leaves the layer. The molecule's going back as it came isn't among them. What a scission leaves on the metal wasn't followed further. No other isomer of what leaves was searched.", "series": [{"series": "Selective deposition: a molecule's loss from a layer of BuPO₃H₂ [butylphosphonic acid] on each surface, by heat", "what_changes": "the surface"}, {"series": "Selective deposition: a molecule's loss from a layer of each inhibitor on a disordered RuO₂ layer on Ru(0001), with 3.8 OH per nm² (a model of ruthenium's native oxide), by heat", "what_changes": "the inhibitor"}], "method": {"slab": "The slab has 3 atomic layers of the metal, of which the lowest is held at the bulk's places, under 16 formula units of RuO₂ that a learned potential cooled from 1400 K. r²SCAN+rVV10 chose the places of three split water molecules, and then relaxed shaken forms and the potential's annealed ones, until 60 further shakes gained under 0.02 eV. It carries a layer of PC₄H₁₀O₃ from BuPO₃H₂, held by O–Ru bonds, in place of some of the face's OH (BuPO₃H₂ + OH* → PC₄H₁₀O₃* + H₂O), with 6 in the cell, or 3.8 per nm². Learned potentials proposed that packing, and it's full by our own criterion. For each sort of loss up to three molecules were tried, from the half that the potential finds better held (or the nearest pairs, for a disulfide), and the easiest is given. A weaker one may go sooner, and the last ones later. For this record DFT relaxed all but the 25 held atoms of the slab's 228 (Ru₉₁P₆C₂₄H₆₀O₄₇), in a periodic cell of 13.49 by 13.49 Å at 120° (1.57 nm²) that is 32.5 Å high.", "dft": "Plane-wave PAW DFT, with a cutoff of 540 eV (around which the plane waves fade out), the single k-point (0.25, 0.25), Gaussian smearing of 0.2 eV and a dipole correction. Structures were converged on r²SCAN+rVV10's own forces, to 0.03 eV/Å unless a doubt says otherwise, by our optimiser, in which a learned potential only chooses the next point. Each energy is then a single point with a search for lower electronic states, magnetic ones included. The values in optB88-vdW, rev-vdW-DF2 and RPBE are such single points on r²SCAN+rVV10's structures, and not those methods' own minima or saddles. RPBE has no dispersion term, so can put a state that dispersion binds, as it does a large adsorbed molecule, far too high.", "search_for_reactions": "The sorts of reaction were chosen by rule, from the molecule's groups and the face's sites. Each was searched with the potential PET-MAD (PET-MAD-S 1.6, learned from r²SCAN without spin), with D3(BJ) added, from many conformers at a few sites of each kind, by climbing from half-made bonds and by driving them. DFT followed the likeliest paths of the likeliest sorts, going by their tops and by how firmly their products are held. A product is its own path's, and a lower one may lie at another site. A saddle has a negative curvature in DFT, and was followed down on both sides. No barrier was searched for between the layer and a path's own start. A lower path, or another reaction altogether, may exist.", "warnings": "The optimiser's points go through the program's interface for dynamics, which can warn of a trajectory's energy whenever the search jumps to an unrelated structure. A real change of electronic state at a given structure shows against its single point, and is then listed as a doubt.", "states": "All of these are r²SCAN+rVV10's, unless a key names another method. An atom's number is its place in the cell, and a bonded neighbour is any atom within about 1.3 times the sum of the covalent radii, which at a saddle can be a mere contact. Energies count from the surface before the step, with any arriving gas far away. An imaginary wavenumber is from DFT's curvature along a direction that the optimiser's model gave, so its size is a lower limit. Atoms' moments are Hirshfeld's. The dipole is the whole cell's, and is positive where its positive end is on top. Lists of vibrations hold the other atoms still, and so can give a smaller imaginary one. Positions are those of the molecule and the atoms that hold it, with the vacuum along +z."}, "known_errors": ["This method's transition states missed our check against measurements: r²SCAN+rVV10 put 18 of 19, mostly of small molecules on silicon and metals, lower against the gas than experiments do, and was off by 0.38 eV on average (76% of their mean size, or 3.7 decades in a rate at 250 °C), and rev-vdW-DF2 by 0.30 eV (59%). A second check judged r²SCAN+rVV10's mean errors by pass marks that we fixed beforehand. Its measurements are mostly of small molecules, and its desorptions mostly of weakly bound ones, near 200 K. The 55 free-energy barriers to desorption from metals were 22% off, mostly too high, which passes, but is no better than guessing one value for all (rev-vdW-DF2 was 30% off, mostly too low, and misses). Without Au and Ag r²SCAN+rVV10's error is 32%, which would miss. The 31 on bare oxides and graphite were 18% off, which passes (rev-vdW-DF2 was 29% off, and misses). The 20 prefactors of desorption were 1.5 decades off, mostly too high, which only just passes, but is no better than guessing one value for all. The 16 free-energy barriers to a first reaction on metals were 26% off, mostly too low, which misses (rev-vdW-DF2 was 26% off, mostly too low, and misses). The 14 free-energy barriers to a layer's decomposition on metals were 51% off, mostly too high, which misses, and is no better than guessing one value for all (rev-vdW-DF2 was 50% off, and misses). The worst was four times too high, in a perfect layer that left its fragments no free site, and 3 more layers gave no value. The 10 chances that a precursor reacts at a collision were 4.2 decades off, too high in 8, which misses, and is no better than guessing one value for all (rev-vdW-DF2 was 4.0 decades off, too high in 8, and misses). About half of those references are our estimates from the dose that saturates a face, whereas the calculation is for its best site. The 12 chances that H₂ or CH₄ reacts at a collision with a metal were 1.6 decades off, too high in 12, which passes (rev-vdW-DF2 was 1.0 decades off, too high in 10, and passes). The 43 full layers' densities were 27% off, which misses. On metals the outcome was right for 42 of 43 molecules that react on heating, and 18 of 27 that leave whole, which misses. Another 5 of its slowest cases hadn't ended. No rate was checked for a precursor of Mo, Ru or Hf, on a native oxide, or for any precursor on a layer.", "Outside the rates, energies are electronic ones, extrapolated to no smearing, with no zero-point, thermal or entropy terms and no spin–orbit coupling. They hold for this slab and coverage, and the slab's size wasn't varied for this case.", "The layer is one small, perfect patch, and its neighbours' rearranging adds noise to every energy. A molecule beside a gap, a step or an earlier loss may go much sooner. One that has made further bonds to the face or to its neighbours, which this layer leaves out, may go much later.", "These are calculated steps on ideal slabs, and no forecast of whether or where a film grows, even where the methods agree. A rule that we built on such steps called 22 of 50 published cases of selective deposition rightly (44%), where always saying “no selectivity” gets 25."], "doubts": ["An acid's layer on a metal may also decompose by C–H scission, which wasn't searched, and so may go far sooner than this.", "Some of these results are doubtful; see the notes after them."], "reactions": [{"sort": "P–O scission", "equation": "C₄H₁₀O₃P* → C₄H₁₀O₂P* + O*", "reacting_bonds": {"where_the_path's_search_began": "with the P brought to a Ru atom bonded to six O, for the first molecule that was tried", "bonds_to_break": ["P179–O180"], "pairs_that_the_search_drew_together": ["P179–Ru110"]}, "outcome": "One saddle was found on the path.", "doubts": ["Some of these results are doubtful; see the notes after them."], "values": [{"quantity": "energy of the highest saddle, from the surface before it", "eV": {"r²SCAN+rVV10": 2.65, "optB88-vdW": 2.34, "rev-vdW-DF2": 2.3, "RPBE": 2.21}, "agreement": "The slab's 3 methods with dispersion agree on the sign, and span 0.35 eV, or 13% of r²SCAN+rVV10's value. RPBE, without dispersion, has the same sign as r²SCAN+rVV10."}, {"quantity": "reaction energy with all the products on the surface, from the surface before it", "eV": {"r²SCAN+rVV10": 1.98, "optB88-vdW": 1.67, "rev-vdW-DF2": 1.67, "RPBE": 1.08}, "agreement": "The slab's 3 methods with dispersion agree on the sign, and span 0.31 eV, or 16% of r²SCAN+rVV10's value. RPBE, without dispersion, has the same sign as r²SCAN+rVV10."}], "notes": ["In optB88-vdW the atoms' moments differ much from r²SCAN+rVV10's in the surface before the step, the saddle and the path's end.", "In rev-vdW-DF2 the atoms' moments differ much from r²SCAN+rVV10's in the surface before the step, the saddle and the path's end.", "In RPBE the atoms' moments differ much from r²SCAN+rVV10's in the surface before the step, the saddle and the path's end."], "states": [{"state": "the path's start", "is": "a minimum", "energy_eV": 0.0, "lengths_Å": {"P179–O180": 1.6, "P179–Ru110": 3.28}}, {"state": "the saddle", "is": "a saddle", "energy_eV": 2.65, "lengths_Å": {"P179–O180": 2.15, "P179–Ru110": 2.5}, "imaginary_wavenumber_per_cm": 252, "bonded_neighbours_Å": {"Ru110": "O108 1.83, O180 1.97, O80 1.99, O94 2.07, O103 2.19, P179 2.50", "P179": "O181 1.49, O182 1.55, O180 2.15, C178 1.81, Ru110 2.50", "O180": "Ru104 1.94, Ru110 1.97, P179 2.15"}, "bader_charges_e": {"Ru110": 1.48, "P179": 2.93, "O180": -0.88}, "moments_muB": {"cell": -3.36, "Ru110": 0.38, "P179": 0.0, "O180": -0.1}, "work_function_eV": 4.88, "dipole_e_Å": 0.33, "other_bonds_since_the_reactants": "Ru72–O88 formed, and O88–Ru110 parted"}, {"state": "the path's end", "is": "a minimum", "energy_eV": 1.98, "lengths_Å": {"P179–O180": 2.7, "P179–Ru110": 2.33}, "bonded_neighbours_Å": {"Ru110": "O108 1.80, O180 1.85, O80 1.98, P179 2.33", "P179": "O181 1.50, O182 1.57, C178 1.80, Ru110 2.33", "O180": "Ru110 1.85, Ru104 1.92"}, "bader_charges_e": {"Ru110": 1.35, "P179": 2.79, "O180": -0.84}, "moments_muB": {"cell": -3.74, "Ru110": 0.59, "P179": 0.0, "O180": -0.07}, "work_function_eV": 4.91, "dipole_e_Å": 0.31, "other_bonds_since_the_reactants": "Ru72–O88 formed, and O88–Ru110, O94–Ru110 and O103–Ru110 parted"}], "vibrations_at_its_top": {"method": "r²SCAN+rVV10, harmonic, with imaginary wavenumbers written as negative", "moving_atoms": "O2PRu", "zero_point_energy_less_the_reactants_eV": -0.07, "wavenumbers_per_cm": [1171, 666, 590, 467, 389, 380, 325, 284, 262, 181, 154, -207]}, "positions_Å": {"the saddle": "O80 -0.57 5.66 13.82; O94 1.15 5.76 12.04; O103 2.22 3.27 12.12; Ru104 2.69 6.25 13.25; O108 -0.14 2.83 13.92; Ru110 0.86 4.31 13.49; C178 -0.32 4.36 16.63; P179 1.35 4.35 15.94; O180 2.65 4.58 14.24; O181 2.09 5.48 16.57; O182 1.89 2.92 16.23", "the path's end": "O80 -0.66 5.75 13.94; Ru104 2.62 6.20 13.23; O108 -0.21 2.89 14.24; Ru110 0.77 4.40 14.23; C178 -0.40 4.07 17.42; P179 1.15 4.19 16.52; O180 2.60 4.59 14.29; O181 2.01 5.29 17.04; O182 1.78 2.76 16.71"}, "notes_on_the_results": {"doubts": ["The single point of the path's end has a force of 0.38 eV/Å, where the run that made its structure had 0.01."]}}, {"sort": "P–C scission, with which other bonds in the layer change too", "equation": "PC₄H₉O₃* → C₄H₉* + PO₃*", "reacting_bonds": {"where_the_path's_search_began": "with the C brought to a Ru atom bonded to six O, for the first molecule that was tried", "bonds_to_break": ["P179–C178"], "pairs_that_the_search_drew_together": ["C178–Ru110"]}, "outcome": "One saddle was found on the path.", "doubts": ["Some of these results are doubtful; see the notes after them."], "values": [{"quantity": "energy of the highest saddle, from the surface before it", "eV": {"r²SCAN+rVV10": 2.7, "optB88-vdW": 2.64, "rev-vdW-DF2": 2.6, "RPBE": 2.7}, "agreement": "The slab's 3 methods with dispersion agree on the sign, and span 0.10 eV, or 4% of r²SCAN+rVV10's value. RPBE, without dispersion, has the same sign as r²SCAN+rVV10."}, {"quantity": "reaction energy with all the products on the surface, from the surface before it", "eV": {"r²SCAN+rVV10": 2.62, "optB88-vdW": 2.5, "rev-vdW-DF2": 2.5, "RPBE": 2.48}, "agreement": "The slab's 3 methods with dispersion agree on the sign, and span 0.12 eV, or 5% of r²SCAN+rVV10's value. RPBE, without dispersion, has the same sign as r²SCAN+rVV10."}], "notes": ["In optB88-vdW the atoms' moments differ much from r²SCAN+rVV10's in the surface before the step, the saddle and the path's end.", "In rev-vdW-DF2 the atoms' moments differ much from r²SCAN+rVV10's in the surface before the step, the saddle and the path's end.", "In RPBE the atoms' moments differ much from r²SCAN+rVV10's in the surface before the step, the saddle and the path's end."], "states": [{"state": "the saddle", "is": "a saddle", "energy_eV": 2.7, "lengths_Å": {"P179–C178": 2.32, "C178–Ru110": 2.33}, "imaginary_wavenumber_per_cm": 116, "bonded_neighbours_Å": {"Ru110": "O108 1.85, O80 1.96, O180 2.09, O94 2.17, C178 2.33, P179 2.40", "C178": "H190 1.09, H191 1.09, C177 1.53, P179 2.32, Ru110 2.33", "P179": "O181 1.49, O182 1.49, O180 1.60, C178 2.32, Ru110 2.40"}, "bader_charges_e": {"Ru110": 1.36, "C178": -0.22, "P179": 3.24}, "moments_muB": {"cell": -3.32, "Ru110": 0.8, "C178": -0.01, "P179": 0.0}, "work_function_eV": 4.85, "dipole_e_Å": 0.36, "other_bonds_since_the_reactants": "Ru72–O88 and O127–H138 formed, and O88–Ru110, O103–Ru110 and H138–O182 parted"}, {"state": "the path's end", "is": "a minimum", "energy_eV": 2.62, "lengths_Å": {"P179–C178": 2.7, "C178–Ru110": 2.18}, "bonded_neighbours_Å": {"Ru110": "O108 1.84, O80 1.96, O180 2.11, C178 2.18, P179 2.35", "C178": "H190 1.09, H191 1.09, C177 1.52, Ru110 2.18", "P179": "O181 1.48, O182 1.48, O180 1.59, Ru110 2.35"}, "bader_charges_e": {"Ru110": 1.25, "C178": -0.12, "P179": 3.27}, "moments_muB": {"cell": -3.63, "Ru110": 0.89, "C178": -0.03, "P179": -0.01}, "work_function_eV": 4.8, "dipole_e_Å": 0.39, "other_bonds_since_the_reactants": "Ru72–O88, Ru110–P179 and O127–H138 formed, and O88–Ru110, O94–Ru110, O103–Ru110 and H138–O182 parted"}], "notes_on_the_results": {"doubts": ["By the path's end, H138–O182 parted too. The energies include that."]}}], "rates": {"about": "Rates are by transition-state theory, from each named method's energies on r²SCAN+rVV10's structures, with a value for each temperature. The spread is the range of the methods' logarithms. rev-vdW-DF2 and optB88-vdW are close kin, so their agreement shows little. Gases are ideal, with their translation, rigid rotation, symmetry number and spin. Calculated vibrations are r²SCAN+rVV10's harmonic ones, of the whole molecule and of the surface's light atoms that it engages. A small imaginary one counts as real, and any under 50 cm⁻¹ is raised to that. Estimated vibrations come from a rule of ours, which turns a gas's rigid motions into soft vibrations and is fitted to calculated ones, so their prefactors are only typical ones. On 919 calculated states, most of them outside that fit, it misses the free energy's thermal part by 12% on average (about 13-fold in a rate at 280 °C), and by far more with bulky ligands, so it's shifted to match a like calculated state where there is one. “At once” marks a constant over kT/h, about 10¹³ s⁻¹, where this theory fails and no spread is given. A reaction's rate is how fast an unreacted site is converted for good, if that were its only reaction. A product can fall back until its by-product leaves, or until a further step uses it up, which is assumed to take a second. Only the time that a site spends unreacted is counted, so a rate can exceed that step's. Tunnelling, other conformers and a weakly bound molecule's free gliding are left out, so the spread isn't the whole error. These are single steps on an ideal face, and not rates of growth.", "celsius": [150, 250, 350, 450], "reactions": [{"equation": "C₄H₁₀O₃P* → C₄H₁₀O₂P* + O*", "note": "By r²SCAN+rVV10 at 150 °C its product mostly falls back, so its rate rests on the assumed further step, and would be higher if that is quicker, as when its parts move apart on the metal or one of them desorbs.", "vibrations": "calculated and estimated", "over_its_transition_state": {"log10_prefactor_per_second_at_250_C": 13.6, "arrhenius_activation_energy_eV_at_250_C": {"r²SCAN+rVV10": 2.63, "rev-vdW-DF2": 2.27, "optB88-vdW": 2.31}, "log10_rate_constant_per_second": {"r²SCAN+rVV10": [-17.7, -11.7, -7.6, -4.7], "rev-vdW-DF2": [-13.5, -8.3, -4.8, -2.2], "optB88-vdW": [-14.0, -8.7, -5.1, -2.5], "spread": [4.2, 3.4, 2.8, 2.5]}}, "log10_reverse_rate_constant_per_second": {"r²SCAN+rVV10": [5.0, 6.6, 7.7, 8.5], "rev-vdW-DF2": [5.5, 7.0, 8.1, 8.8], "optB88-vdW": [5.0, 6.6, 7.7, 8.5], "spread": [0.5, 0.4, 0.4, 0.3]}, "log10_rate_of_first_reaching_its_product_per_site_per_second": {"r²SCAN+rVV10": [-17.7, -11.7, -7.6, -4.7], "rev-vdW-DF2": [-13.5, -8.3, -4.8, -2.2], "optB88-vdW": [-14.0, -8.7, -5.1, -2.5], "spread": [4.2, 3.4, 2.8, 2.5]}, "log10_rate_per_site_per_second_if_it_were_the_only_reaction": {"r²SCAN+rVV10": [-22.6, -18.3, -15.3, -13.2], "rev-vdW-DF2": [-19.0, -15.3, -12.8, -11.1], "optB88-vdW": [-19.0, -15.3, -12.8, -11.1], "spread": [3.6, 3.0, 2.5, 2.1]}}, {"equation": "PC₄H₉O₃* → C₄H₉* + PO₃*", "note": "By r²SCAN+rVV10 at 150 °C its product mostly falls back, so its rate rests on the assumed further step, and would be higher if that is quicker, as when its parts move apart on the metal or one of them desorbs.", "vibrations": "estimated", "over_its_transition_state": {"log10_prefactor_per_second_at_250_C": 13.6, "log10_rate_constant_per_second": {"r²SCAN+rVV10": [-18.3, -12.2, -8.1, -5.1], "rev-vdW-DF2": [-17.1, -11.3, -7.3, -4.4], "optB88-vdW": [-17.6, -11.6, -7.6, -4.6], "spread": [1.2, 0.9, 0.8, 0.7]}}, "log10_rate_per_site_per_second_if_it_were_the_only_reaction": {"r²SCAN+rVV10": [-30.3, -24.5, -20.5, -17.7], "rev-vdW-DF2": [-28.9, -23.3, -19.6, -16.9], "optB88-vdW": [-28.9, -23.3, -19.6, -16.9], "spread": [1.4, 1.2, 0.9, 0.8]}}]}, "notes_on_the_results": {"doubts": ["This is one patch of 1.6 nm², whose sites differ from each other and from other patches', and it has many forms of much the same energy. Its thickness and oxygen content were set, and not calculated. In r²SCAN+rVV10 some of its Ru have weak moments, which weren't checked against a measurement.", "In C₄H₁₀O₃P* → C₄H₁₀O₂P* + O* nothing was followed to the gas. Its products lie where the path ended, which may be far above their lowest places. So the molecule may decompose nearly as fast as it crosses that top.", "In PC₄H₉O₃* → C₄H₉* + PO₃* nothing was followed to the gas. Its products lie where the path ended, which may be far above their lowest places. So the molecule may decompose nearly as fast as it crosses that top."]}, "run_times": ["r²SCAN+rVV10 relaxation, with the learned potential PET-MAD choosing the steps, 2 runs (228 atoms): 2,850 to 8,856 s each on 16 vCPUs (Intel Xeon).", "r²SCAN+rVV10 single point, with a search for lower electronic states, 8 runs (228 atoms): 1,184 to 5,414 s each on 16 vCPUs (AMD EPYC, Intel Xeon).", "search for the step's paths with the learned potential PET-MAD and D3(BJ), 2 runs (228 atoms): 9,984 to 10,766 s each on 32 vCPUs (AMD EPYC).", "r²SCAN+rVV10 search for saddles and their ends in the DFT code, with the learned potential PET-MAD choosing the steps, 2 runs (228 atoms): 30,700 to 42,504 s each on 16 vCPUs (Intel Xeon).", "rev-vdW-DF2 single point, with a search for lower electronic states (228 atoms): 2,309 s on 16 vCPUs (Intel Xeon).", "optB88-vdW single point, with a search for lower electronic states (228 atoms): 740 s on 16 vCPUs (AMD EPYC).", "RPBE single point, with a search for lower electronic states (228 atoms): 1,419 s on 16 vCPUs (Intel Xeon).", "rev-vdW-DF2 single points on 2 structures in the DFT code, with a search for lower electronic states, 2 runs (228 atoms): 1,586 to 3,660 s each on 16 vCPUs (Intel Xeon).", "optB88-vdW single points on 2 structures in the DFT code, with a search for lower electronic states, 2 runs (228 atoms): 1,821 to 3,853 s each on 16 vCPUs (Intel Xeon).", "RPBE single points on 2 structures in the DFT code, with a search for lower electronic states, 2 runs (228 atoms): 1,447 to 1,932 s each on 16 vCPUs (AMD EPYC).", "r²SCAN+rVV10 force constants by finite differences in the DFT code, 2 runs (228 atoms): 8,071 to 9,073 s each on 16 vCPUs (Intel Xeon)."]}